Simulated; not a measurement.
{"formula": "TlPdTeO6", "space_group": "P-31c", "property": "plasma frequency and Fermi velocity", "method": {"name": "r²SCAN", "program": "The DFT code and BoltzTraP2 26.3.1", "known_error": "In our tests on 28 metals, its plasma frequencies missed the measured ones by 13% in the median and were mostly too high, most of all in the magnets Fe and FeSn, at 1.7 and 2.6 times the measured."}, "notes": ["BoltzTraP2 interpolated the bands from 5980 irreducible k-points. The sums over the Fermi surface are at 300 K, without spin–orbit coupling. The plasma frequency is Drude's, unscreened. All electrons are taken to have one mean free path λ, which isn't calculated. Correlations that make electrons heavier are left out."], "values": {"plasma_frequency_eV": 2.02, "rms_fermi_velocity_1e5_m_per_s": 2.27, "resistivity_times_mean_free_path_1e-16_ohm_m2": 30.2, "lowest_plasma_frequency_eV": 1.88, "highest_plasma_frequency_eV": 2.09, "resistivity_times_mean_free_path_along_best_axis_1e-16_ohm_m2": 28.1, "resistivity_times_mean_free_path_along_worst_axis_1e-16_ohm_m2": 35.5}, "structure": {"cell": {"a": 5.243, "c": 9.914}, "sites": [["Tl", "2b", 0, 0, 0], ["Pd", "2c", "1/3", "2/3", 0.25], ["Te", "2d", "2/3", "1/3", 0.25], ["O", "12i", 0.0103, 0.3712, 0.6408]], "relaxed_in": "r²SCAN", "starting_structure": "a calculated one from the Alexandria database"}, "ground_state": {"method": "r²SCAN", "program": "dft", "energy_above_hull_meV_per_atom": 36, "magnetic_order": "none"}, "notes_on_the_results": {"notes": ["The plasma frequency is 2.09 eV in the ab plane and 1.88 along c, with a root mean square of 2.02. On their own k-mesh, these sums have 0.40 states per eV and atom at the Fermi level.", "The resistivity times λ is 28.1 × 10⁻¹⁶ Ω m² in the ab plane and 35.5 along c, with a harmonic mean of 30.2."]}, "run_times": {"this_property": ["r²SCAN single point with band energies, 16 runs (18 atoms, 256 k-points): from 14 s (bands at 50 k-points) to 78 s (bands at 1,196 k-points) on 16 vCPUs, summing to 10 min.", "BoltzTraP2, band interpolation and Boltzmann transport, 5 runs (18 atoms, 4 bands): from 2 s (126 irreducible k-points) to 26 s (2,118 irreducible k-points) on 4 vCPUs (AMD EPYC), summing to 38 s.", "BoltzTraP2, band interpolation and Boltzmann transport (18 atoms, 4 bands, 5,980 irreducible k-points): 2.3 min on 32 vCPUs (Intel Xeon).", "Together these used 3.9 vCPU-hours."]}}